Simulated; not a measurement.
{"formula": "NiIn2S4", "space_group": "Imma", "property": "band gap and magnetic moments under pressure", "method": {"name": "r²SCAN, from cells of slightly less and more volume with the shape and atoms relaxed, at 0 K", "program": "dft", "known_error": "In our tests of r²SCAN on nine mostly stiff crystals without moments, the gap's dE/d ln V was on average 1.0 eV from the measured one and its dE/dP 7 meV per GPa, though a soft crystal's error per GPa can be many times that, and those tests say nothing of a magnet's slopes."}, "notes": ["The remaining notes are on the crystal's structure and ground state.", "r²SCAN can choose the wrong magnetic order, or give one to a crystal that really has none."], "caution": "Some of these results are doubtful; see the notes after them.", "structure": {"cell": {"a": 7.426, "b": 7.523, "c": 10.489}, "sites": [["Ni", "4c", 0.25, 0.25, 0.25], ["In", "4a", 0, 0, 0], ["In", "4e", 0, 0.25, 0.6332], ["S", "8h", 0, 0.0349, 0.2458], ["S", "8i", 0.2407, 0.25, 0.018]], "relaxed_in": "r²SCAN", "starting_structure": "a calculated one from the Materials Project"}, "values": {"gap_slope_with_pressure_meV_per_GPa": null, "gap_slope_with_log_volume_eV": null, "least_direct_gap_slope_with_log_volume_eV": -4.67, "log_moment_slope_with_log_volume": 0.16, "hydrostatic_bulk_modulus_GPa": 81.6}, "ground_state": {"method": "r²SCAN", "program": "dft", "energy_above_hull_meV_per_atom": 0, "band_gap_eV": 1.24, "magnetic_order": "antiferromagnetic"}, "notes_on_the_results": {"notes": ["With 2% less and more volume (steps of 0.02 in ln V), and the shape and atoms relaxed, in the same magnetic order, the pressure changes by +1.70 and −1.56 GPa, which is a bulk modulus of 81.6 GPa. Each 1% of volume changes a by 0.38%, b by 0.30% and c by 0.32%.", "The r²SCAN gap changes by +48 meV when squeezed and by −94 meV when stretched. Those make no single slope, as the bottom of the conduction bands moves to another k-point when squeezed. The squeezed side alone gives a dE/d ln V of −2.41 eV and the stretched side −4.69, and neither counts as a result.", "The least direct gap changes by +93 meV when squeezed and by −94 meV when stretched, so its dE/d ln V is −4.67 eV and its dE/dP is 57.3 meV per GPa.", "The integral of the spin density's size, which is 0.27 μB per atom, changes by −0.33% when squeezed and by +0.30% when stretched, so d ln m/d ln V is 0.16.", "The remaining notes are on the crystal's structure and ground state.", "Without a U, the gap in r²SCAN of a compound with moments on an open d shell can be several times too narrow."]}, "run_times": {"this_property": ["r²SCAN relaxation in a fixed cell, 8 runs (28 atoms, 72 k-points, spin-polarised): from 32 s (2 steps) to 64 s (3 steps) on 16 vCPUs (AMD EPYC), summing to 5.9 min.", "r²SCAN single point with band energies, 3 runs (28 atoms, 72 k-points, bands at 33 k-points, spin-polarised): 31 to 36 s each on 16 vCPUs (AMD EPYC), summing to 99 s.", "Together these used 2.0 vCPU-hours."]}}